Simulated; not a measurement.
{"formula": "EuPdCuP2", "space_group": "I-4m2", "property": "optical response and colour of a metal", "method": {"name": "r²SCAN", "program": "dft", "known_error": "In our tests on 21 metals, its reflectance near 633 nm missed the measured one by 4 percentage points in the median, but by 19 to 28 in copper, TiN and AuAl₂, and in an earlier test by 38 in VN."}, "notes": ["The spectrum is that of independent particles, without local fields or spin–orbit coupling. The free electrons' damping isn't calculated, but taken as 0.1 eV. The transitions between bands are smeared by 0.1 eV, and their lifetimes, which would smooth peaks and dips, are left out.", "A reflectance is a flat surface's at normal incidence, and the colour is that of its mirror reflection in daylight. They and ε are means over polarisations. The film is free-standing and has that mean ε, and the sunlight is AM1.5G. The sphere is far smaller than the wavelength, and a value for a range is a mean over photon energy.", "r²SCAN puts the filled d bands of Cu too high, so any transitions from them begin too low, in a true metal by some tenths of an eV. These are the figures of the magnetic order that is given, and can change much with that order. The plasma energy and colour can be far off if the moments are false. r²SCAN misplaces the f levels of Eu, so the transitions from or to them are unreliable.", "The lowest plasmon is taken as the first energy at which ε₁ rises through zero with an ε₂ under 2, or under 5 if that zero is sharp. The strongest peak of energy loss can lie far higher. Over 8 eV ε₁ often grazes zero, so the plasmon can be many eV wide, and another zero could have counted. Its energy hasn't been tested against measurement.", "The remaining notes are on the crystal's structure and ground state.", "r²SCAN puts Eu's filled 4f levels too high, which narrows the gap of a compound of divalent Eu or closes it, and its volume can be 5% too small.", "r²SCAN can choose the wrong magnetic order in a metal."], "caution": "The crystal's structure or ground state is in some doubt; see the notes after the results.", "structure": {"cell": {"a": 4.082, "c": 9.917}, "sites": [["Eu", "2a", 0, 0, 0], ["Pd", "2c", 0, 0.5, 0.25], ["Cu", "2d", 0, 0.5, 0.75], ["P", "4e", 0, 0, 0.3856]], "relaxed_in": "r²SCAN", "starting_structure": "a calculated one from the Open Quantum Materials Database"}, "values": {"unscreened_plasma_energy_of_free_electrons_eV": 3.8, "least_unscreened_plasma_energy_over_polarisations_eV": 3.73, "polarisation_of_plasmon_and_onset": "none, as they are those of the mean ε", "lowest_plasmon_eV": 16.1, "interband_onset_eV": null, "reflectance_percent": {"450 nm": 39, "550 nm": 41, "633 nm": 43, "650 nm": 44}, "permittivity_at_633_nm": {"ε1": 0.05, "ε2": 15}, "interband_ε2": {"0.5 eV": 18, "0.75 eV": 34, "1 eV": 21, "1.25 eV": 15, "1.5 eV": 17, "2 eV": 14, "3 eV": 10, "5 eV": 8.1}, "colour_CIELAB": {"L*": 70, "a*": 2, "b*": 2, "C*": 3}, "sunlight_absorbed_by_an_opaque_piece_percent": 52, "daylight_through_a_10_nm_film_percent": 38, "width_of_hyperbolic_range_eV": 0.0, "absorption_of_a_small_sphere_in_water_um2_per_um3": {"400 to 700 nm": 15, "700 to 1350 nm": 8.7}, "mean_interband_ε2_from_800_to_2500_nm": 21}, "ground_state": {"method": "r²SCAN", "program": "dft", "energy_above_hull_meV_per_atom": 0, "magnetic_order": "ferromagnetic", "kind_of_order_is_decided_in_this_method": false}, "notes_on_the_results": {"notes": ["The free electrons' plasma energy is 3.80 eV (3.7 across c and 3.9 along c). The mean ε₁ first rises through zero at 0.64 eV, but with an ε₂ of 27 that is too damped to count as a plasmon. The lowest zero that is sharp, or has little loss, is the plasmon at 16.10 eV.", "Up to 8 eV, the mean ε₂ of the transitions between bands has local peaks of 36 at 0.8 eV, 18 at 1.7 eV, 11 at 3.2 eV and 7.9 at 7.1 eV. It is already over 1 at 0.3 eV, the lowest energy that is looked at, so no onset is given. A clear window, in which it stays under 1 just above the plasmon, is looked for only where the plasmon lies under 5 eV.", "At 633 nm, by axis, ε is 3.4 + 7.9i across c and −6.7 + 29i along c. Depending on the polarisation, it reflects 32% across c and 64% along c, a contrast of 32 points.", "The absorption of a small sphere of it in water has no strong, clear peak between 0.5 and 5 eV, but rises to 48 μm² per μm³ by 5 eV. The sphere's plasmon needs ε₁ near −3.5 and a small ε₂.", "From 1.80 eV to 3.39 eV, ε₁ is negative for one polarisation and positive for another, and that is the widest of several such stretches. But to count as hyperbolic it has to be larger in size than ε₂ in both, and no such range is 0.05 eV wide. Within that stretch it comes nearest at 2.32 eV, where ε is 5.6 + 6.5i across c and −8.9 + 15i along c.", "The remaining notes are on the crystal's structure and ground state.", "The magnetic order is undecided, since the lowest states are too close to rank with confidence."]}, "run_times": {"this_property": ["r²SCAN single point with independent-particle optics (5 atoms, 1,152 k-points, 288-point k-mesh for the optics, 79 bands, k·p interpolation between the k-points, spin-polarised): 2.5 min on 4 vCPUs (Intel Xeon)."]}}